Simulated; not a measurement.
{"formula": "MgTeO4", "space_group": "Cmmm", "property": "lattice thermal conductivity", "of": {"temperature_K": 300}, "method": {"name": "the phonons' Boltzmann equation with three-phonon, four-phonon and isotope scattering, and wave-like tunnelling between branches, on forces from r²SCAN", "program": "The DFT code, phono3py 4.13 and FourPhonon 1.3, with our own scripts for the force constants", "known_error": "In our test of r²SCAN near 300 K on 44 crystals that are bonded in three dimensions, it lay typically 13% above single crystals' measured values and 50% above polycrystals', and one in ten was off by a factor of 2."}, "notes": ["The conductivity is a mean over directions, for the perfect lattice as it is at 0 K, whether or not that survives to this temperature.", "The force constants were fitted to the forces in 156 randomly displaced supercells, with Born charges found by perturbation theory with r²SCAN.", "The strongest bonds set the cubic forces' share, which says little of a loosely held atom.", "The carriers' medians are weighted by the heat that each mode carries, and that of the free path needn't be the product of the other two. These medians follow whichever modes still carry the heat, so more scattering can raise them.", "The carriers' speed along a direction is only its part that way, and the figures that name no direction are of the mean.", "Branches are counted from the lowest at each wavevector.", "The phonons' mesh has 2,142 wavevectors, and a listed mode's share of the heat is that of all its equivalent wavevectors together. The modes nearest Γ also stand for the longer waves that the mesh misses, so their shares, and those of the lowest frequencies, depend on the mesh.", "Tunnelling between branches is in the conductivity, and is left out of the shares of the heat and of the medians.", "The grains' walls are taken to scatter every phonon. The values by axis within one grain include tunnelling.", "The crystal is taken as perfectly ordered, and any mixing of its elements on one kind of site, as in a solid solution, would usually lower the conductivity, and greatly if their masses differ widely.", "An element's sites are numbered in the order in which the structure lists them.", "Wavevectors q are in the reciprocal axes of the conventional cell.", "The values leave out spin–orbit coupling.", "The remaining notes are on the crystal's structure and ground state.", "The gap in r²SCAN is typically 20 to 30% too narrow, by our tests."], "structure": {"cell": {"a": 6.344, "b": 6.847, "c": 3.07}, "sites": [["Mg", "2a", 0, 0, 0], ["Te", "2c", 0.5, 0, 0.5], ["O", "4h", 0.2078, 0, 0.5], ["O", "4i", 0, 0.3139, 0]], "relaxed_in": "r²SCAN", "starting_structure": "a calculated one from the Open Quantum Materials Database"}, "values": {"conductivity_W_per_m_K": 30, "conductivity_by_axis_W_per_m_K": {"a": 30, "b": 11, "c": 50}, "isotopically_pure_conductivity_W_per_m_K": 31, "conductivity_in_100_nm_grains_W_per_m_K": 16, "conductivity_by_axis_within_one_100_nm_grain_W_per_m_K": {"a": 14, "b": 5.4, "c": 30}, "frequency_below_which_heat_is_carried_in_100_nm_grains_cm-1": {"50%": 149, "90%": 368}, "percent_of_heat_by_the_lowest_three_branches_in_100_nm_grains": 66, "lattice_thermal_diffusivity_mm2_per_s": 11, "isochoric_heat_capacity_MJ_per_m3_K": 2.66, "heat_carriers": {"median_free_path_nm": 63, "median_speed_km_per_s": 4.1, "median_lifetime_ps": 15, "percent_of_heat_capacity_that_carries_half_the_heat": 1.5}, "heat_carriers_along_the_best_direction": {"median_speed_km_per_s": 3.7, "median_lifetime_ps": 9.9, "percent_of_heat_capacity_that_carries_half_the_heat": 1.9}, "heat_carriers_along_the_worst_direction": {"median_speed_km_per_s": 2.3, "median_lifetime_ps": 16, "percent_of_heat_capacity_that_carries_half_the_heat": 0.35}, "frequency_below_which_heat_is_carried_cm-1": {"50%": 104, "90%": 288}, "percent_of_heat_by_frequency_cm-1": {"0 to 50": 18, "50 to 100": 30, "100 to 150": 21, "150 to 200": 14, "200 to 250": 4, "250 to 300": 4, "300 to 350": 3, "350 to 400": 2, "over 400": 4}, "percent_of_heat_by_branch": {"1": 25, "2": 28, "3": 27, "4": 6, "5": 2, "6": 2, "7 to 18": 10}, "modes_that_carry_the_most_heat": [{"branch": 3, "at": "q = (0, 0, 1/17)", "equivalent_wavevectors": 2, "frequency_cm-1": 55, "speed_km_per_s": 8.6, "lifetime_ps": 110, "percent_of_heat": 2.9}, {"branch": 3, "at": "q = (1/9, 1/7, 0)", "equivalent_wavevectors": 4, "frequency_cm-1": 56, "speed_km_per_s": 7.6, "lifetime_ps": 70, "percent_of_heat": 2.5}, {"branch": 1, "at": "q = (1/9, 0, 0)", "equivalent_wavevectors": 2, "frequency_cm-1": 16, "speed_km_per_s": 2.7, "lifetime_ps": 910, "percent_of_heat": 2.1}, {"branch": 3, "at": "q = (1/9, 0, 0)", "equivalent_wavevectors": 2, "frequency_cm-1": 51, "speed_km_per_s": 8.6, "lifetime_ps": 81, "percent_of_heat": 1.8}, {"branch": 2, "at": "q = (1/9, 0, 1/17)", "equivalent_wavevectors": 4, "frequency_cm-1": 46, "speed_km_per_s": 5.3, "lifetime_ps": 110, "percent_of_heat": 1.8}, {"branch": 3, "at": "q = (1/9, 1/7, 1/17)", "equivalent_wavevectors": 8, "frequency_cm-1": 78, "speed_km_per_s": 7.5, "lifetime_ps": 28, "percent_of_heat": 1.7}, {"branch": 1, "at": "q = (1/9, 0, 1/17)", "equivalent_wavevectors": 4, "frequency_cm-1": 28, "speed_km_per_s": 3.5, "lifetime_ps": 240, "percent_of_heat": 1.7}, {"branch": 2, "at": "q = (0, 1/7, 0)", "equivalent_wavevectors": 2, "frequency_cm-1": 26, "speed_km_per_s": 3.6, "lifetime_ps": 320, "percent_of_heat": 1.6}], "heat_capacity_weighted_anharmonic_linewidth_percent_of_frequency": 1.0, "cubic_forces_at_classical_thermal_displacements_percent_of_harmonic": 12, "four_phonon_percent_of_heat_carrying_phonons_scattering": 5, "tunnelling_percent_of_conductivity": 1}, "ground_state": {"method": "r²SCAN", "program": "dft", "energy_above_hull_meV_per_atom": 21, "magnetic_order": "none"}, "notes_on_the_results": {"notes": ["The conductivity would be 6% higher without four-phonon scattering, and 1% lower in the relaxation-time approximation.", "Our own correction for the longest sound waves, which phono3py's mesh samples poorly, gives 10% of the conductivity.", "By the fitted force constants, the lowest optical mode at Γ is 127 cm⁻¹, with 100% of its kinetic energy on O (59% on O1 and 41% on O2); and the lowest mode of the waves that double the cell, at the zone-boundary point q = (1, 0, 0), is 88 cm⁻¹, moving the atoms mostly along a, with 64% of its kinetic energy on Te, 24% on O (14% on O1 and 10% on O2) and 12% on Mg. A mode can be low because its atoms are heavy, so these shares needn't show which atom is held most loosely.", "A separate calculation of its harmonic spectrum, by frozen waves, found no imaginary mode at its own wavevectors.", "The remaining notes are on the crystal's structure and ground state.", "The crystal lies 21 meV per atom above another structure of this formula, one from the Materials Project in space group P2/c."]}, "run_times": {"this_property": ["Drawing of randomly displaced supercells: 1 s on 4 vCPUs (AMD EPYC).", "r²SCAN single point, 158 runs: from 7 s (18 atoms, 36 k-points) to 43 s (30 atoms, 24 k-points) on 4 vCPUs, summing to 44 min.", "r²SCAN single point, 2 runs (30 atoms, 36 k-points): 6 to 8 s each on 16 vCPUs.", "r²SCAN DFPT permittivity and Born charges with their ground state (6 atoms, 216 k-points, further k-points of its own for the field's response): 46 s on 4 vCPUs (Intel Xeon).", "phono3py and FourPhonon, phonon Boltzmann transport with three-phonon scattering and randomly sampled four-phonon processes, after a fit of force constants to given forces (6 atoms, 2,142 three-phonon q-points): 4.5 min on 16 vCPUs (AMD EPYC).", "Together these used 4.3 vCPU-hours."]}}